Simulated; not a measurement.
{"formula": "HgIn2S4", "space_group": "Fd-3m", "property": "formation and cohesive energy", "units": {"formation energy": "eV per atom", "cohesive energy": "eV per atom"}, "notes": ["The measured volume is a single paper's, mostly at room temperature, and other papers' can differ from it by 1 or 2%.", "These energies are for 0 K, without zero-point motion, and without spin–orbit coupling unless their method names it.", "The starting structure is a measured one from the Crystallography Open Database, with 14 atoms in the primitive cell.", "A method without structure_from relaxed the crystal itself. Its time sums all of its runs on this crystal, with any search of magnetic orders. A method with structure_from starts from that ground state, whose runs its time leaves out, and so does one with relaxed_again_from, which then relaxes the crystal by its own method. Runs on elements and free atoms, which many crystals share, are mostly left out too. Machines differ, so like runs' times can differ severalfold. K-points are counted before symmetry."], "calculated": {"the local density approximation": [{"method": "LDA", "program": "our DFT code", "notes": ["Its PAW files were made for PBE, and in tests two programs' LDA formation energies typically differed by 0.01 eV per atom, and by 0.02 in oxides."], "values": {"formation energy": -0.524}, "volume_above_measured_percent": -1.1, "vCPU_hours": 0.067, "longest_run": "Our DFT code, LDA single point with band energies (14 atoms, 4×4×4 k-mesh, bands at 33 k-points): 16 s on 4 vCPUs (Intel Xeon)"}], "GGAs": [{"method": "BLYP", "program": "our DFT code", "values": {"formation energy": -0.394}, "volume_above_measured_percent": 13.9, "vCPU_hours": 0.16, "longest_run": "Our DFT code, BLYP single point with band energies (14 atoms, 5×5×5 k-mesh, bands at 47 k-points): 21 s on 4 vCPUs (Intel Xeon)"}, {"method": "PBE", "program": "VASP 6.6.1", "values": {"formation energy": -0.462}, "volume_above_measured_percent": 6.8, "notes_on_the_results": {"notes": ["Its formation energy is from simple cubic Hg (space group Pm-3m, not its usual form), tetragonal In (space group I4/mmm) and orthorhombic S₈ (space group Fddd)."]}}, {"method": "PBE", "program": "our DFT code", "values": {"formation energy": -0.468}, "volume_above_measured_percent": 6.8, "vCPU_hours": 0.086, "longest_run": "Our DFT code, PBE single point with band energies (14 atoms, 4×4×4 k-mesh, bands at 33 k-points): 15 s on 4 vCPUs (Intel Xeon)"}, {"method": "PBEsol", "program": "our DFT code", "values": {"formation energy": -0.51}, "volume_above_measured_percent": 1.7, "vCPU_hours": 0.073, "longest_run": "Our DFT code, PBEsol single point with band energies (14 atoms, 4×4×4 k-mesh, bands at 33 k-points): 17 s on 4 vCPUs (Intel Xeon)"}, {"method": "PBEsol", "program": "VASP 6.6.1", "values": {"formation energy": -0.505}, "volume_above_measured_percent": 1.8}, {"method": "revPBE", "program": "our DFT code", "values": {"formation energy": -0.387}, "volume_above_measured_percent": 9.5, "vCPU_hours": 0.098, "longest_run": "Our DFT code, revPBE relaxation (14 atoms, 4×4×4 k-mesh, 5 steps): 15 s on 4 vCPUs (Intel Xeon)"}, {"method": "RPBE", "program": "our DFT code", "values": {"formation energy": -0.372}, "volume_above_measured_percent": 10.5, "vCPU_hours": 0.093, "longest_run": "Our DFT code, RPBE single point with band energies (14 atoms, 4×4×4 k-mesh, bands at 33 k-points): 16 s on 4 vCPUs (Intel Xeon)", "notes_on_the_results": {"notes": ["Its formation energy is from fcc Hg (space group Fm-3m, not its usual form), tetragonal In (space group I4/mmm) and orthorhombic S₈ (space group Fddd)."]}}], "GGAs with dispersion forces": [{"method": "BEEF-vdW", "program": "VASP 6.6.1", "values": {"formation energy": -0.43}, "volume_above_measured_percent": 8.7, "notes_on_the_results": {"notes": ["Its formation energy is from fcc Hg (space group Fm-3m, not its usual form; BEEF-vdW hardly binds mercury, so this is a much expanded insulator, and not the metal), tetragonal In (space group I4/mmm) and orthorhombic S₈ (space group Fddd)."]}}, {"method": "optB86b-vdW", "program": "VASP 6.6.1", "values": {"formation energy": -0.506}, "volume_above_measured_percent": 4.2}, {"method": "optB88-vdW", "program": "VASP 6.6.1", "values": {"formation energy": -0.51}, "volume_above_measured_percent": 6.2}, {"method": "PBE+D3", "program": "our DFT code", "values": {"formation energy": -0.519}, "volume_above_measured_percent": 3.0, "vCPU_hours": 0.067, "longest_run": "Our DFT code, PBE+D3 single point with band energies (14 atoms, 4×4×4 k-mesh, bands at 33 k-points): 13 s on 4 vCPUs (Intel Xeon)", "notes_on_the_results": {"notes": ["Its formation energy is from bcc Hg (space group Im-3m; PBE+D3 puts this form 10 meV per atom lower than α-Hg), fcc In (space group Fm-3m, not its usual form) and orthorhombic S₈ (space group Fddd)."]}}, {"method": "rev-vdW-DF2", "program": "VASP 6.6.1", "values": {"formation energy": -0.503}, "volume_above_measured_percent": 4.6}, {"method": "revPBE+D3", "program": "our DFT code", "values": {"formation energy": -0.535}, "volume_above_measured_percent": 1.9, "vCPU_hours": 0.072, "longest_run": "Our DFT code, revPBE+D3 single point with band energies (14 atoms, 4×4×4 k-mesh, bands at 33 k-points): 15 s on 4 vCPUs (Intel Xeon)", "notes_on_the_results": {"notes": ["Its formation energy is from bcc Hg (space group Im-3m; revPBE+D3 puts this form 12 meV per atom lower than α-Hg), fcc In (space group Fm-3m, not its usual form) and orthorhombic S₈ (space group Fddd)."]}}, {"method": "rVV10", "program": "VASP 6.6.1", "values": {"formation energy": -0.48}, "volume_above_measured_percent": 8.1, "notes_on_the_results": {"notes": ["Its formation energy is from bcc Hg (space group Im-3m; rVV10 puts this form 18 meV per atom lower than α-Hg), fcc In (space group Fm-3m, not its usual form) and orthorhombic S₈ (space group Fddd)."]}}, {"method": "vdW-DF-cx", "program": "VASP 6.6.1", "values": {"formation energy": -0.505}, "volume_above_measured_percent": 2.8}, {"method": "vdW-DF2", "program": "VASP 6.6.1", "values": {"formation energy": -0.433}, "volume_above_measured_percent": 16.2, "notes_on_the_results": {"notes": ["Its formation energy is from fcc Hg (space group Fm-3m, not its usual form), tetragonal In (space group I4/mmm) and orthorhombic S₈ (space group Fddd)."]}}, {"method": "vdW-DF3-opt2", "program": "VASP 6.6.1", "values": {"formation energy": -0.506}, "volume_above_measured_percent": 4.1}], "meta-GGAs": [{"method": "LAK", "program": "VASP 6.6.1", "values": {"formation energy": -0.649}, "volume_above_measured_percent": 7.5, "notes_on_the_results": {"notes": ["Its formation energy is from fcc Hg (space group Fm-3m, not its usual form), tetragonal In (space group I4/mmm) and orthorhombic S₈ (space group Fddd)."]}}, {"method": "MS2", "program": "VASP 6.6.1", "values": {"formation energy": -0.537}, "volume_above_measured_percent": 3.3}, {"method": "revTPSS", "program": "VASP 6.6.1", "notes": ["In our tests this functional took one or more elements, which it isn't run on, to energies that seem too low by over 0.1 eV per atom. A compound could do the same."], "values": {"formation energy": -0.488}, "volume_above_measured_percent": 4.3}, {"method": "r²SCAN", "program": "our DFT code", "values": {"formation energy": -0.644, "cohesive energy": 3.08}, "volume_above_measured_percent": 3.7, "vCPU_hours": 0.091, "longest_run": "Our DFT code, r²SCAN single point with band energies (14 atoms, 4×4×4 k-mesh, bands at 33 k-points): 18 s on 4 vCPUs (Intel Xeon)"}, {"method": "r²SCAN", "program": "VASP 6.6.1", "values": {"formation energy": -0.646, "cohesive energy": 3.07}, "volume_above_measured_percent": 3.6}, {"method": "r²SCAN", "program": "ABINIT 10.8.3", "values": {"formation energy": -0.643}, "volume_above_measured_percent": 3.9}, {"method": "r²SCAN+D3", "program": "our DFT code", "values": {"formation energy": -0.661}, "volume_above_measured_percent": 2.2, "vCPU_hours": 0.072, "longest_run": "Our DFT code, r²SCAN+D3 relaxation (14 atoms, 4×4×4 k-mesh, 5 steps): 13 s on 4 vCPUs (Intel Xeon)", "notes_on_the_results": {"notes": ["Its formation energy is from solid Hg (space group R-3m), fcc In (space group Fm-3m, not its usual form) and orthorhombic S₈ (space group Fddd)."]}}, {"method": "r²SCAN+D4", "program": "our DFT code", "values": {"formation energy": -0.659}, "volume_above_measured_percent": 2.5, "vCPU_hours": 0.088, "longest_run": "Our DFT code, r²SCAN+D4 relaxation (14 atoms, 4×4×4 k-mesh, 4 steps): 14 s on 4 vCPUs (Intel Xeon)", "notes_on_the_results": {"notes": ["Its formation energy is from solid Hg (space group R-3m), fcc In (space group Fm-3m, not its usual form) and orthorhombic S₈ (space group Fddd)."]}}, {"method": "r²SCAN+rVV10", "program": "our DFT code", "values": {"formation energy": -0.653, "cohesive energy": 3.27}, "volume_above_measured_percent": 2.3, "vCPU_hours": 0.099, "longest_run": "Our DFT code, r²SCAN+rVV10 relaxation (14 atoms, 4×4×4 k-mesh, 5 steps): 16 s on 4 vCPUs (Intel Xeon)"}, {"method": "SCAN", "program": "VASP 6.6.1", "values": {"formation energy": -0.606}, "volume_above_measured_percent": 2.8}, {"method": "r²SCAN+rVV10, corrected for spin–orbit coupling", "program": "our DFT code", "structure_from": "r²SCAN+rVV10", "spin_orbit_shift_from": {"formation energy": "r²SCAN+rVV10+SOC in our DFT code"}, "values": {"formation energy": -0.655}, "vCPU_hours": 0.018, "longest_run": "Our DFT code, r²SCAN+rVV10+SOC single point with band energies (14 atoms, 3×3×3 k-mesh, bands at 7 k-points): 4 s on 16 vCPUs (Intel Xeon)"}, {"method": "r²SCAN, corrected for spin–orbit coupling", "program": "our DFT code", "structure_from": "r²SCAN", "spin_orbit_shift_from": {"formation energy": "r²SCAN+SOC in our DFT code"}, "values": {"formation energy": -0.646}, "vCPU_hours": 0.04, "longest_run": "Our DFT code, r²SCAN+SOC single point with band energies (14 atoms, 4×4×4 k-mesh, bands at 7 k-points): 9 s on 16 vCPUs (Intel Xeon)"}], "hybrid functionals": [{"method": "B3LYP", "program": "our DFT code", "values": {"formation energy": -0.522}, "volume_above_measured_percent": 8.4, "vCPU_hours": 0.67, "longest_run": "Our DFT code, B3LYP relaxation (14 atoms, 3×3×3 k-mesh, 4 steps): 54 s on 16 vCPUs (AMD EPYC)"}, {"method": "HSE06", "program": "our DFT code", "values": {"formation energy": -0.586}, "volume_above_measured_percent": 3.2, "vCPU_hours": 0.52, "longest_run": "Our DFT code, HSE06 single point with band energies (14 atoms, 4×4×4 k-mesh, bands at 1 k-point): 33 s on 16 vCPUs (AMD EPYC)"}, {"method": "HSE06", "program": "VASP 6.6.1", "values": {"formation energy": -0.584}, "volume_above_measured_percent": 3.1}, {"method": "HSE06+D3", "program": "our DFT code", "values": {"formation energy": -0.635}, "volume_above_measured_percent": -0.7, "vCPU_hours": 0.35, "longest_run": "Our DFT code, HSE06 single point with band energies (14 atoms, 4×4×4 k-mesh, bands at 1 k-point): 29 s on 16 vCPUs (Intel Xeon)", "notes_on_the_results": {"notes": ["Its formation energy is from solid Hg (space group R-3m), fcc In (space group Fm-3m, not its usual form) and orthorhombic S₈ (space group Fddd)."]}}, {"method": "HSEsol", "program": "our DFT code", "values": {"formation energy": -0.614}, "volume_above_measured_percent": 0.1, "vCPU_hours": 0.74, "longest_run": "Our DFT code, HSEsol relaxation (14 atoms, 3×3×3 k-mesh, 5 steps): 85 s on 16 vCPUs (AMD EPYC)"}, {"method": "PBE0", "program": "our DFT code", "values": {"formation energy": -0.601}, "volume_above_measured_percent": 3.0, "vCPU_hours": 0.69, "longest_run": "Our DFT code, PBE0 relaxation (14 atoms, 3×3×3 k-mesh, 4 steps): 53 s on 16 vCPUs (AMD EPYC)"}, {"method": "r²SCAN0", "program": "our DFT code", "values": {"formation energy": -0.711}, "volume_above_measured_percent": 1.6, "vCPU_hours": 0.47, "longest_run": "Our DFT code, r²SCAN0 single point with band energies (14 atoms, 4×4×4 k-mesh, bands at 1 k-point): 48 s on 16 vCPUs (AMD EPYC)"}, {"method": "r²SCANh", "program": "our DFT code", "values": {"formation energy": -0.67}, "volume_above_measured_percent": 2.7, "vCPU_hours": 0.54, "longest_run": "Our DFT code, r²SCANh single point with band energies (14 atoms, 4×4×4 k-mesh, bands at 1 k-point): 41 s on 16 vCPUs (Intel Xeon)"}, {"method": "HSE06, corrected for spin–orbit coupling", "program": "our DFT code", "structure_from": "HSE06", "spin_orbit_shift_from": {"formation energy": "r²SCAN+SOC in our DFT code"}, "values": {"formation energy": -0.589}, "vCPU_hours": 0.86, "longest_run": "Our DFT code, HSE06+SOC single point with band energies (14 atoms, 16 k-points, bands at 1 k-point): 90 s on 32 vCPUs (Intel Xeon)"}]}, "without_a_value": [{"methods": ["AM05 in VASP"], "why": "It ran, and gave no value of this that we count. Its report says: Elemental S couldn't be calculated in AM05, so there is no formation energy."}, {"methods": ["r²SCAN-L in VASP"], "why": "Our set-up doesn't run it."}, {"methods": ["OFR2 in VASP"], "why": "Our set-up doesn't run it."}]}